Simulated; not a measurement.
{"formula": "Sr2SnS3", "space_group": "C2/c", "property": "effective masses", "method": {"name": "r²SCAN+rVV10 without spin–orbit coupling or phonons, as the bare bands' conductivity masses, averaged over each edge's carriers at 300 K", "program": "The DFT code and BoltzTraP2 26.3.1", "known_error": "In our tests against HSE06 with spin–orbit coupling, r²SCAN's mean masses were 8% off for the electrons of 12 semiconductors and 13% off for the holes of nine, which were mostly too light."}, "notes": ["A carrier's mass is the harmonic mean over directions.", "The distance to the next band is the least at one k-point, among the states within 0.1 eV of the edge.", "Spin–orbit coupling on its heavy atoms can change the masses markedly.", "Coordinates of k are in the reciprocal axes of the conventional cell.", "The remaining notes are on the crystal's structure and ground state.", "The gap in r²SCAN+rVV10 is typically 20 to 30% too narrow, by our tests."], "caution": "Some of these results are doubtful; see the notes after them.", "values": {"electron_mass_mₑ": 0.38, "electron_masses_by_direction_mₑ": {"along b": 0.16, "at 7° from [10−1]": 1.0, "at 20° from [101]": 2.0}, "electron_density_of_states_mass_mₑ": 1.7, "effective_density_of_conduction_states_at_300_K_per_cm3": 5.6e+19, "conduction_bottom_at": "zone-boundary point k = (1, 0, 0)", "distance_to_the_next_conduction_band_eV": 0.03, "hole_mass_mₑ": 0.63, "hole_masses_by_direction_mₑ": {"along b": 0.23, "at 4° from [10−1]": 3.3, "at 22° from the normal to the ab plane": 15}, "hole_density_of_states_mass_mₑ": 2.8, "effective_density_of_valence_states_at_300_K_per_cm3": 1.2e+20, "valence_top_at": "zone-boundary point k = (0.5, 0.5, −0.5)", "distance_to_the_next_valence_band_eV": 0.0}, "structure": {"cell": {"a": 13.337, "b": 5.998, "c": 8.417, "beta": 108.39}, "sites": [["Sr", "8f", 0.1659, -0.0001, 0.083], ["Sn", "4e", 0, 0.4942, 0.25], ["S", "4e", 0, 0.06, 0.25], ["S", "8f", 0.1665, 0.4995, 0.0833]], "relaxed_in": "r²SCAN+rVV10", "starting_structure": "a calculated one from the Alexandria database"}, "ground_state": {"method": "r²SCAN+rVV10", "program": "dft", "energy_above_hull_meV_per_atom": 43, "magnetic_order": "none"}, "notes_on_the_results": {"notes": ["HSE06 puts the conduction bottom at zone-boundary point k = (0.5, 0.5, 0), so the electrons' masses may differ from these."]}, "run_times": {"this_property": ["r²SCAN+rVV10 single point with band energies, 6 runs (12 atoms, 36 k-points): from 9 s (bands at 81 k-points) to 19 s (bands at 320 k-points) on 16 vCPUs (Intel Xeon), summing to 81 s.", "BoltzTraP2, band interpolation and Boltzmann transport (12 atoms, 5 bands, 652 irreducible k-points): 29 s on 4 vCPUs (AMD EPYC).", "Together these used 24 vCPU-minutes."]}}